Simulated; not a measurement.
{"formula": "PbSe", "space_group": "Fm-3m", "property": "a dopant's or impurity's charge states, levels and formation energy", "of": {"defect": "Nb on Pb's site"}, "series": ["Guests on Pb's site in PbSe (Fm-3m)", "Nb on Pb's site in different crystals"], "results": {"r²SCAN+rVV10": {"method": {"name": "r²SCAN+rVV10 supercell at one k-point, searched from several starting structures in PBEsol, corrected for its size, and set against HSE06's band edges, with the energies of the states that are stable or nearly so from a larger supercell of 128 atoms at four k-points", "program": "VASP 6.6.1 for the supercells and the alignment of the band edges, and our DFT code for the host's permittivities, gap in HSE06 and competing phases, with our own scripts for the search, the relaxations and the size correction", "known_error": "As it's run here, against 33 measured levels of 4d and 5d metals on a site (21 in Si or Ge), this method was 0.18 eV off on average, or 14% of the gap (35% at worst), and mostly too high, where guessing mid-gap is 26% off. Any that it didn't find in the gap (5) count as at its edge. That passed our mark. For impurities of all sorts it missed our pass mark in Ge, since it lacked over a fifth of the levels and it often mistook the change from one guest to another: 29 levels were 24% of the gap off on average, and mostly too high. The tests of the method as it's run here weren't blind: the calculation, and our rules for which values count, were refined after results on those cases had been seen, though nothing was fitted to them. Formation energies were checked only for 8 interstitial 3d metals in Si, and were 0.43 eV (16%) from measured ones on average, and mostly too low.", "formation_energies": "They are VASP's, all raised by 0.01 eV, which is our DFT code's difference from it on single points at a charge of +3, each with its own elements. That is because VASP's PAW files here are lighter."}, "values": {"host_band_gap_in_HSE06_eV": 0.72, "stable_charges": [3, 2, 1], "further_charges_may_be_stable": true, "transition_levels": [{"charges": "+3/+2", "above_valence_band_eV": 0.5, "below_conduction_band_eV": 0.22}, {"charges": "+2/+1", "above_valence_band_eV": null, "below_conduction_band_eV": null}], "formation_energy_with_fermi_level_at_valence_band_top_eV": {"+3": -0.18, "+2": 0.32, "+1": null}, "formation_energy_with_fermi_level_in_mid_gap_eV": 0.9, "growth_for_these_energies": {"favours_the_defect": "most", "chemical_potentials_from_elements_at_0_K_eV": {"Nb": -0.69, "Pb": 0.0}, "in_equilibrium_with": ["solid PbNbSe₂ (structure by analogy)"]}, "unpaired_electrons": {"+3": 0, "+2": 1}, "capture_of_a_carrier": {"check_of_the_relaxation_energy": {"method": "r²SCAN+rVV10 in VASP, on its own structures, corrected for each cell's size", "in_the_first_supercell_at_one_k_point_eV": 0.2, "in_128_atoms_with_four_k_points_eV": 0.2}, "charge_before": 2, "captures": "hole", "zero_phonon_line_eV": 0.5, "relaxation_energy_eV": 0.2, "mean_phonon_energy_meV": 19, "huang_rhys_factor": 10.4, "classical_barrier_to_nonradiative_capture_eV": 0.12, "emission_peak_if_radiative_eV": 0.31, "emission_width_at_300_K_eV": 0.24}}, "bader_charges": {"method": "Bader's partition of r²SCAN+rVV10's density in our DFT code, on VASP's structures and spins, in units of e. They are usually much smaller than formal charges.", "by_the_cell's_charge": {"+3": {"guest": 1.81, "atom_that_it_replaces": 0.96, "nearest_neighbours": [{"element": "Se", "count": 6, "mean_charge": -0.9, "in_the_perfect_crystal": -0.96}]}, "+2": {"guest": 1.68, "atom_that_it_replaces": 0.96, "nearest_neighbours": [{"element": "Se", "count": 6, "mean_charge": -0.94, "in_the_perfect_crystal": -0.96}]}}}, "second_code": {"method": "Our DFT code repeated the stable states in r²SCAN+rVV10 as single points on VASP's structures and spins, with its own PAW files and its own energies of the elements. It then searched each for a lower electronic state, with the spin free and the atoms held. The structures, the band edges, any change in a larger supercell and any hydrogen-like estimate are taken from the first calculation, so those aren't checked.", "levels_above_valence_band": {"(+3/+2)": {"VASP_eV": 0.5, "dft_eV": 0.5, "difference_as_percent_of_the_gap": -0.6}}, "formation_energy_from_the_elements_in_mid_gap": {"VASP_eV": 0.2, "dft_eV": 0.2, "difference_as_percent": 4.1}, "search_by_charge": {"+3": "It found no state more than 0.05 eV lower.", "+2": "It found no state more than 0.05 eV lower."}}, "g0w0": {"method": "Our DFT code ran G₀W₀ from r²SCAN, without spin–orbit coupling, on the host's own cell, with a k-mesh of 4×4×4, and on the defect's closed shells, with the supercell's 54 sites and one k-point. A closed shell's quasiparticle gives the level with the atoms held, and our own code corrects that for the cell's size, taking its charge as a point. VASP's energy of the relaxation that follows is added where an electron leaves, and subtracted where one arrives. A level that takes several electrons at once is the mean of its steps. These levels weren't converged in the cell's size or checked against measurements, and a d or f level can depend strongly on the functional from which G₀W₀ starts.", "host's_gap_eV": 0.86, "levels": {"(+3/+2)": {"r²SCAN+rVV10's_level_as_percent_of_HSE06's_gap": 69, "doubt": "Our DFT code warned of this quasiparticle, or it mixes several of r²SCAN's orbitals.", "G₀W₀'s_level_above_its_valence_band_eV": 0.71, "as_percent_of_its_gap": 83, "steps": [{"from_charge": 3, "to_charge": 2, "G₀W₀'s_level_with_the_atoms_held_eV": 0.87, "r²SCAN+rVV10's_relaxation_energy_eV": 0.16, "change_in_a_larger_supercell_eV": 0.01}]}}}}, "HSE06": {"method": {"name": "HSE06 supercell at one k-point, with the atoms relaxed from where r²SCAN+rVV10 left them after a search in PBEsol, and corrected for its size, with r²SCAN+rVV10's changes of energy in a larger supercell of 128 atoms at four k-points", "program": "Our DFT code, after the semilocal runs in VASP 6.6.1, with our own scripts for the search, the relaxations and the size correction", "known_error": "As it's run here, against 33 measured levels of 4d and 5d metals on a site (21 in Si or Ge), this method was 0.12 eV off on average, or 10% of the gap (32% at worst), and mostly too high, where guessing mid-gap is 26% off. Any that it didn't find in the gap (6) count as at its edge. That passed our mark. For impurities of all sorts it missed our pass mark in Ge, since it lacked over a fifth of the levels and it often mistook the change from one guest to another: 30 levels were 24% of the gap off on average, and mostly too high. The tests of the method as it's run here weren't blind: the calculation, and our rules for which values count, were refined after results on those cases had been seen, though nothing was fitted to them."}, "values": {"host_band_gap_eV": 0.72, "stable_charges": [3, 2, 1, 0], "further_charges_may_be_stable": true, "transition_levels": [{"charges": "+3/+2", "above_valence_band_eV": 0.34, "below_conduction_band_eV": 0.38}, {"charges": "+2/+1", "above_valence_band_eV": 0.52, "below_conduction_band_eV": 0.2}, {"charges": "+1/0", "above_valence_band_eV": null, "below_conduction_band_eV": null}], "capture_of_a_carrier": {"check_of_the_relaxation_energy": {"method": "r²SCAN+rVV10 in VASP, on its own structures, corrected for each cell's size", "in_the_first_supercell_at_one_k_point_eV": 0.16, "in_128_atoms_with_four_k_points_eV": 0.17}, "charge_before": 3, "captures": "electron", "zero_phonon_line_eV": 0.38, "relaxation_energy_eV": 0.25, "mean_phonon_energy_meV": 19, "huang_rhys_factor": 12.7, "classical_barrier_to_nonradiative_capture_eV": 0.02, "emission_peak_if_radiative_eV": null, "emission_width_at_300_K_eV": null}}}, "DD-RSH-CAM": {"method": {"name": "DD-RSH-CAM supercell at one k-point, with the atoms relaxed from where r²SCAN+rVV10 left them after a search in PBEsol, and corrected for its size, with r²SCAN+rVV10's changes of energy in a larger supercell of 128 atoms at four k-points", "program": "Our DFT code, after the semilocal runs in VASP 6.6.1, with our own scripts for the search, the relaxations and the size correction", "known_error": "As it's run here, against 31 measured levels of 4d and 5d metals on a site (21 in Si or Ge), this method was 0.17 eV off on average, or 13% of the gap (32% at worst), and mostly too high, where guessing mid-gap is 25% off. Any that it didn't find in the gap (6) count as at its edge. That passed our mark. It gave no value for 2 more. For impurities of all sorts it missed our pass mark in Ge, since it lacked over a fifth of the levels and it often mistook the change from one guest to another: 30 levels were 23% of the gap off on average, and mostly too high. The tests of the method as it's run here weren't blind: the calculation, and our rules for which values count, were refined after results on those cases had been seen, though nothing was fitted to them."}, "values": {"host_band_gap_eV": 0.54, "stable_charges": [3, 2, 1, 0], "further_charges_may_be_stable": true, "transition_levels": [{"charges": "+3/+2", "above_valence_band_eV": 0.27, "below_conduction_band_eV": 0.27}, {"charges": "+2/+1", "above_valence_band_eV": 0.4, "below_conduction_band_eV": 0.14, "doubt": "One of its states may have a widely spread carrier, so it is less sure"}, {"charges": "+1/0", "above_valence_band_eV": null, "below_conduction_band_eV": null}], "capture_of_a_carrier": {"check_of_the_relaxation_energy": {"method": "r²SCAN+rVV10 in VASP, on its own structures, corrected for each cell's size", "in_the_first_supercell_at_one_k_point_eV": 0.16, "in_128_atoms_with_four_k_points_eV": 0.17}, "charge_before": 3, "captures": "electron", "zero_phonon_line_eV": 0.27, "relaxation_energy_eV": 0.19, "mean_phonon_energy_meV": 19, "huang_rhys_factor": 10.3, "classical_barrier_to_nonradiative_capture_eV": 0.01, "emission_peak_if_radiative_eV": null, "emission_width_at_300_K_eV": null}}}}, "agreement": "The functionals r²SCAN+rVV10, HSE06 and DD-RSH-CAM agree that this defect can turn positive (a donor level), but not on its charges: in r²SCAN+rVV10 it is stable at a charge of +3, +2 and +1; in HSE06 and DD-RSH-CAM at +3, +2, +1 and 0. A level counts here however deep it is, and needn't dope the crystal. In r²SCAN+rVV10 a state at a disputed charge isn't counted, so that difference may not be real. Further charges may be stable in each. Of the levels that can be compared, (+3/+2) differs most: r²SCAN+rVV10, HSE06 and DD-RSH-CAM put it 69%, 47% and 50% of the way up their gaps, and differ by 22% of the gap. Levels that aren't settled in r²SCAN+rVV10, HSE06 and DD-RSH-CAM are left out of this comparison, and may differ more. These results aren't independent: the hybrids start from r²SCAN+rVV10's structures and spins, or from each other's, and try no other charge, and r²SCAN+rVV10 takes HSE06's band edges.", "formation_energy_from_the_elements_in_mid_gap": {"about": "The guest comes from its element at 0 K, and any atom that it replaces returns to its own, so no compound limits their chemical potentials. The Fermi level is in the middle of HSE06's gap, and each method has its own lowest charge there. The elements have r²SCAN's structures and magnetic orders in each method, but for weak moments and moves worth under 0.05 eV, and any change that r²SCAN found in a larger supercell is added in each. Unless it's noted otherwise, the r²SCAN and rev-vdW-DF2 values are VASP's, shifted by our DFT code's difference from it on single points in r²SCAN. The HSE06 value comes from the same code and supercells as its levels, with no dispersion forces. The rev-vdW-DF2 value comes from single points in VASP on r²SCAN's structures and spins, at each charge within 0.5 eV of the lowest in r²SCAN. HSE06's and rev-vdW-DF2's formation energies haven't been checked against measurements. The charge in mid-gap is +3 in r²SCAN+rVV10, +2 in HSE06, +3 in rev-vdW-DF2. HSE06's value rests on elemental Nb, and a hybrid is poorly suited to a metal with partly filled d bands.", "r²SCAN+rVV10": {"program": "VASP, shifted towards our DFT code", "charge": 3, "energy_eV": 0.2}, "HSE06": {"program": "our DFT code", "charge": 2, "energy_eV": 0.02, "by_charge_with_fermi_level_at_valence_band_top_eV": {"+3": -1.04, "+2": -0.7, "+1": -0.17}}, "rev-vdW-DF2": {"program": "VASP, shifted towards our DFT code", "charge": 3, "energy_eV": 0.2}, "agreement": {"on_the_sign": "too near zero to tell", "spread_eV": 0.18, "spread_as_percent_of_the_mean_size": 129}}, "explaining_quantities": {"about": "These are for the first supercell, and the charges that came out stable, except those whose energy is only an estimate. Each functional relaxes from the last one's structure, and stops once it's predicted to gain under 8 meV more (16 in r²SCAN, after its first step), so distances may be a few hundredths of an Å off its own minimum, or still the last one's. One k-point can split bonds that should be equal, by as much as 6% for a soft centre in a narrow gap, and so a splitting of that size doesn't show a real distortion. A guest's move off its site may be false too. Orbitals are Kohn–Sham ones at the supercell's one k-point, which misses the band edges, and count from that functional's own valence-band top with no correction for the cell's charge, so they aren't transition levels. The nearest atoms needn't all be bonded.", "host_band_edges_on_r²SCAN+rVV10's_structure_with_the_mean_potentials_aligned": {"r²SCAN+rVV10": {"valence_band_top_eV": 0.0, "conduction_band_bottom_eV": 0.57}, "HSE06": {"valence_band_top_eV": -0.12, "conduction_band_bottom_eV": 0.6}}, "host_static_permittivity_in_r²SCAN_principal_values": [215.4, 215.4, 215.4], "r²SCAN+rVV10": {"moments_and_shares": "within VASP's atomic spheres", "nearest_atoms_of_the_replaced_atom_Å": {"Se": [3.07, 3.07, 3.07, 3.07, 3.07, 3.07]}, "by_charge": {"+3": {"nearest_atoms_Å": {"Se": [2.62, 2.62, 2.67, 2.67, 2.68, 2.68]}, "guest_off_its_site_Å": 0.01, "largest_move_of_a_host_atom_Å": 0.45, "the_cell's_moment_μB": 0, "highest_filled_orbital": {"eV": -0.46, "percent_on_the_guest": 4}, "lowest_empty_orbital": {"eV": 0.68, "percent_on_the_guest": 71}}, "+2": {"nearest_atoms_Å": {"Se": [2.63, 2.63, 2.73, 2.73, 2.74, 2.75]}, "guest_off_its_site_Å": 0.01, "largest_move_of_a_host_atom_Å": 0.45, "the_cell's_moment_μB": 1, "moment_on_the_guest_μB": 0.82, "highest_filled_orbital": {"eV": 0.25, "percent_on_the_guest": 59}, "lowest_empty_orbital": {"eV": 0.73, "percent_on_the_guest": 72}}}}, "HSE06": {"moments_and_shares": "Hirshfeld's and Voronoi's, in our DFT code", "nearest_atoms_of_the_replaced_atom_Å": {"Se": [3.07, 3.07, 3.07, 3.07, 3.07, 3.07]}, "by_charge": {"+3": {"nearest_atoms_Å": {"Se": [2.58, 2.58, 2.64, 2.64, 2.64, 2.64]}, "guest_off_its_site_Å": 0.01, "largest_move_of_a_host_atom_Å": 0.5, "the_cell's_moment_μB": 0, "highest_filled_orbital": {"eV": -0.52, "percent_on_the_guest": 3}, "lowest_empty_orbital": {"eV": 1.01, "percent_on_the_guest": 39}}, "+2": {"nearest_atoms_Å": {"Se": [2.59, 2.59, 2.73, 2.73, 2.73, 2.73]}, "guest_off_its_site_Å": 0.01, "largest_move_of_a_host_atom_Å": 0.48, "the_cell's_moment_μB": 1, "moment_on_the_guest_μB": 0.9, "highest_filled_orbital": {"eV": -0.06, "percent_on_the_guest": 34}, "lowest_empty_orbital": {"eV": 1.09, "percent_on_the_guest": 12}}, "+1": {"nearest_atoms_Å": {"Se": [2.67, 2.73, 2.73, 2.74, 2.78, 2.79]}, "guest_off_its_site_Å": 0.05, "largest_move_of_a_host_atom_Å": 0.42, "the_cell's_moment_μB": 2, "moment_on_the_guest_μB": 1.65, "highest_filled_orbital": {"eV": 0.16, "percent_on_the_guest": 45}, "lowest_empty_orbital": {"eV": 1.13, "percent_on_the_guest": 2}}}}, "DD-RSH-CAM": {"moments_and_shares": "Hirshfeld's and Voronoi's, in our DFT code", "nearest_atoms_of_the_replaced_atom_Å": {"Se": [3.07, 3.07, 3.07, 3.07, 3.07, 3.07]}, "by_charge": {"+3": {"nearest_atoms_Å": {"Se": [2.59, 2.59, 2.65, 2.65, 2.65, 2.65]}, "guest_off_its_site_Å": 0.0, "largest_move_of_a_host_atom_Å": 0.48, "the_cell's_moment_μB": 0, "highest_filled_orbital": {"eV": -0.54, "percent_on_the_guest": 4}, "lowest_empty_orbital": {"eV": 0.88, "percent_on_the_guest": 28}}, "+2": {"nearest_atoms_Å": {"Se": [2.59, 2.59, 2.73, 2.73, 2.73, 2.73]}, "guest_off_its_site_Å": 0.0, "largest_move_of_a_host_atom_Å": 0.48, "the_cell's_moment_μB": 1, "moment_on_the_guest_μB": 0.92, "highest_filled_orbital": {"eV": -0.15, "percent_on_the_guest": 30}, "lowest_empty_orbital": {"eV": 0.92, "percent_on_the_guest": 9}}, "+1": {"nearest_atoms_Å": {"Se": [2.69, 2.74, 2.74, 2.74, 2.78, 2.79]}, "guest_off_its_site_Å": 0.04, "largest_move_of_a_host_atom_Å": 0.4, "the_cell's_moment_μB": 2, "moment_on_the_guest_μB": 1.66, "highest_filled_orbital": {"eV": 0.01, "percent_on_the_guest": 39}, "lowest_empty_orbital": {"eV": 0.95, "percent_on_the_guest": 2}}}}}, "structure": {"host": {"relaxed_in": "r²SCAN+rVV10", "relaxed_by": "our DFT code", "cell": {"a": 6.141}, "sites": [["Pb", "4a", 0, 0, 0], ["Se", "4b", 0.5, 0.5, 0.5]], "starting_structure": "a measured one from the Crystallography Open Database"}, "defect_in_r²SCAN+rVV10": {"supercell_vectors_Å": [[9.211, 0.0, -9.211], [0.0, 9.211, -9.211], [9.211, 9.211, 0.0]], "the_16_nearest_atoms_from_the_guest_by_charge_Å": {"+3": [["Se", 0.01, 2.62, -0.01], ["Se", 0.01, -2.62, -0.01], ["Se", 0.0, -0.01, 2.67], ["Se", -2.67, 0.0, 0.0], ["Se", 2.68, -0.01, -0.03], ["Se", 0.03, 0.0, -2.68], ["Pb", -3.08, -3.07, 0.0], ["Pb", 0.01, 3.07, 3.08], ["Pb", 0.01, -3.07, -3.09], ["Pb", -3.09, 3.08, 0.0], ["Pb", -3.08, 0.0, -3.09], ["Pb", 3.1, 3.08, -0.01], ["Pb", 0.01, 3.08, -3.1], ["Pb", 0.01, -3.07, 3.1], ["Pb", 3.09, 0.0, 3.08], ["Pb", 3.11, -3.08, 0.0]], "+2": [["Se", 0.0, 2.63, 0.0], ["Se", 0.0, -2.63, 0.0], ["Se", -2.73, 0.0, -0.01], ["Se", 2.73, 0.01, 0.01], ["Se", 0.01, 0.0, 2.74], ["Se", -0.01, 0.01, -2.75], ["Pb", 0.0, -3.04, -3.07], ["Pb", -3.07, -3.05, 0.0], ["Pb", 0.01, -3.04, 3.09], ["Pb", 3.09, -3.04, 0.01], ["Pb", -3.07, 3.06, 0.0], ["Pb", 0.0, 3.06, -3.08], ["Pb", 0.01, 3.06, 3.08], ["Pb", 3.09, 3.06, 0.01], ["Pb", -3.07, 0.01, 3.08], ["Pb", 3.08, 0.0, -3.08]]}}}, "notes": {"on all the methods": ["Charges from +3 to +1 were calculated, in a supercell of 54 atoms whose images lie 13.0 Å apart. There, at one mean-value k-point, away from Γ, VASP relaxed 17 defect structures with PBEsol, and then, with r²SCAN+rVV10, the best at each charge that the defect held. A relaxation stops, often at its first step in the second functional, once it is predicted to gain under 4 meV more in the first or 8 meV in the second (16 after its first step), and that gain is counted. One that runs out of steps may have up to 50 meV left. The size correction (after Kumagai and Oba) uses a static permittivity of over 200. Of the structures in PBEsol, 8 began from random distortions, at charges of +3 and +2. Where PBEsol left other forms near the best there, the lowest few were relaxed in r²SCAN+rVV10 too. That stage found no clearly lower state that is counted.", "Only the nearest neighbours are listed, so longer bonds may be left out.", "Every value leaves out spin–orbit coupling, which in r²SCAN+rVV10 narrows the host's gap by 0.54 eV (95%).", "The host was relaxed with its symmetry kept. On a coarser k-mesh that both codes took, VASP's gap with the supercell's PAW files differs from our DFT code's in HSE06 by +0.020 eV (+2.7%), and in DD-RSH-CAM by +0.061 eV (+11.4%). The conduction-band bottom is set by our DFT code's gap, so depths below it from VASP's cells would change by as much against VASP's own.", "DD-RSH-CAM's share of exact exchange comes from the electronic permittivity in r²SCAN, and wasn't made self-consistent. Fitted to the screening in the random-phase approximation on r²SCAN's bands, its inverse range is 1.19 Å⁻¹.", "Spin–orbit coupling closes the host's gap in r²SCAN, or nearly does, and may invert its bands, so that gap's change may understate how far the edges move.", "The search can still miss a lower structure. In 91 settled defects of a random sample, twelve further random starting structures at each charge that they held lowered the least energy at some Fermi level by over 0.1 eV in 11, in r²SCAN's first supercell. The median of those falls was 0.4 eV (17% of the gap), and the largest 1.9 eV. Counting unstable charges too, 27 of 424 states fell by over 0.1 eV. This record's values include no such further random structures.", "To scale any error here, 0.1 eV is 14% of this crystal's gap in HSE06. The tests and other runs of ours that the methods' notes cite mostly used earlier builds of the programs."], "on r²SCAN+rVV10": ["Aligned by the mean electrostatic potential, HSE06's valence-band top lies 0.12 eV below r²SCAN+rVV10's, and its conduction-band bottom 0.03 eV above r²SCAN+rVV10's, whose gap is 0.57 eV with the supercell's settings. Unless it is said below, a deep level stays put while those edges move, so its depth changes by that edge's shift.", "With r²SCAN+rVV10, VASP also relaxed the states that are stable or nearly so in a larger supercell, of 128 atoms whose images lie 17.4 Å apart, and corrected them likewise. That changed their energies by +0.07 eV at +3, +0.08 eV at +2 and +0.06 eV at +2 with the electron trapped. In that cell they and the perfect crystal were last relaxed with four k-points in place of one, which by itself changed their energies by up to 0.05 eV, except that a state with a trapped or a widely spread carrier kept one, and takes that change from a state without it. The results include those changes, while the structures and the relaxation that follows a capture are the first cell's. Any other charge takes the change of the nearest one that was repeated without a trapped carrier. Counting from the valence-band top, the first cell alone gave (+3/+2) at 0.50 eV; (+2/+1) not settled; (+1/0) not settled.", "The level (+2/+1) isn't given: a further electron may well be held like the one before it, but this method can't show how deeply. It isn't known whether the defect can turn negative.", "At a charge of +3, it has 6 Se at 2.62 to 2.68 Å, where Pb had 6 Se at 3.07 Å. At a charge of +2, with one unpaired electron and 85% of the atoms' spin on one Nb, it has 6 Se at 2.63 to 2.75 Å, where Pb had 6 Se at 3.07 Å.", "At a charge of +2 the defect can capture a hole from the valence-band top, which frees 0.50 eV. The atoms then move, by 2.1 amu^½ Å in mass-weighted distance, and give 0.20 eV to phonons, so the emission peaks at 0.31 eV. Of that relaxation, 0.08 eV is the correction for the cell's size, mostly for the ions' polarisation beyond it. The motion and its forces are only those within the cell. By the forces that set off that motion, the phonons' mean energy is 19 meV, and so the Huang–Rhys factor is 10. That makes the band 0.14 eV wide at half its height in the cold, and 0.24 eV at 300 K. The two states' parabolas cross 0.12 eV up, which is the classical barrier to capture without light. Any error in HSE06's gap passes into these energies. Stiff modes rule the phonons' mean energy, so the Huang–Rhys factor is a lower bound. This isn't the light of a transition within Nb's own d or f shells, which wasn't calculated. In our tests of an earlier version of this method in GaN, emission peaks were 0.15 to 0.9 eV too low, or 4 to 26% of its gap.", "Where Nb has a partly filled d or f shell, its levels are less sure, since r²SCAN misplaces such a shell.", "Whether a charge more negative than +1 is stable isn't known, since that turns on an energy that this method can't give.", "These numbers aren't settled, and are only for information. With the Fermi level at the valence-band top, the formation energy came out at 1.03 eV or less at a charge of +1 and 1.75 eV or less at 0. A bound isn't a run's energy, but that of the next charge with a weakly bound carrier added.", "With the Fermi level less than 0.06 eV above the valence-band top its energy is below zero, so it would form until it had pushed the Fermi level back.", "The chemical potentials rest on energies at 0 K in r²SCAN+rVV10, by our DFT code, of the elements, the host and any competing phases, each relaxed within its symmetry and searched for lower magnetic states in small cells. Those phases were picked from lists of known and predicted crystals by earlier calculations and learned potentials' estimates, so one may have been missed. Unmeasured cells that seem to be only the host with a little of the guest weren't counted.", "The formation energy depends only on the difference between the two chemical potentials, and other pairs may give the same.", "The potentials depend on a compound of which our lists have no measured structure. If it isn't really so stable, the defect would usually cost less."], "on HSE06": ["Our DFT code then relaxed the perfect cell and four of the defect's structures in HSE06, on the same lattice but without dispersion forces. The perfect cell's atoms hardly moved. The valence-band top is the perfect cell's highest level, moved by HSE06's step from its k-point to the true top, and the gap of 0.7 eV is HSE06's by our DFT code.", "At each structure's end our DFT code searched for a lower electronic state, with the net spin free. The atoms were held in that search, so it can miss a state that is lower only once they have moved. At a charge of +1 the state that counts is that search's, with two unpaired electrons, and lies 0.73 eV below the state with no net spin from which the search began, which is part of its gain on relaxing.", "With r²SCAN+rVV10, VASP also relaxed the states that are stable or nearly so in a larger supercell, of 128 atoms whose images lie 17.4 Å apart, and corrected them likewise. That changed their energies by +0.07 eV at +3 and +0.08 eV at +2. In that cell they and the perfect crystal were last relaxed with four k-points in place of one, which by itself changed their energies by up to 0.05 eV, except that a state with a trapped or a widely spread carrier kept one, and takes that change from a state without it. HSE06 wasn't run in that cell, and its energies at those charges are given the same changes. Any other charge takes the change of the nearest one that was repeated without a trapped carrier. Where its own electron is spread and not trapped, that state takes the change of the one without it.", "As the Fermi level rises through the gap, the defect's charge goes from +3 to +2, then +1, then 0. (+3/+2) lies 0.34 eV above the valence-band top and 0.38 eV below the conduction-band bottom. (+2/+1) lies 0.52 eV above the valence-band top and 0.20 eV below the conduction-band bottom. (+1/0) isn't settled: at a charge of 0, a further electron may well be held like the one before it, but this method can't show by how much. It isn't known whether the defect can turn negative.", "Counting from the valence-band top, the study from r²SCAN+rVV10's energies, in the same gap, has (+3/+2) at 0.50 eV; (+2/+1) not settled; (+1/0) not settled. Not all of that study's levels are settled.", "At a charge of +3, it has 6 Se at 2.58 to 2.64 Å, where Pb had 6 Se at 3.07 Å. At a charge of +2, with one unpaired electron and 77% of the atoms' spin on one Nb, it has 6 Se at 2.59 to 2.73 Å, where Pb had 6 Se at 3.07 Å. At a charge of +1, with two unpaired electrons and 82% of the atoms' spin on one Nb, it has 6 Se at 2.67 to 2.79 Å, where Pb had 6 Se at 3.07 Å.", "The defect's own relaxation in HSE06 gained 0.04 eV at +3, 0.02 eV at +2 and 0.80 eV at +1.", "At a charge of +3 the defect can capture an electron from the conduction-band bottom, which frees 0.38 eV. The atoms then move, by 2.7 amu^½ Å in mass-weighted distance, and give 0.25 eV to phonons, so the emission peaks at 0.13 eV. Of that relaxation, 0.10 eV is the correction for the cell's size, mostly for the ions' polarisation beyond it. The motion and its forces are only those within the cell. By the forces that set off that motion, the phonons' mean energy is 19 meV, and so the Huang–Rhys factor is 13. That makes the band 0.16 eV wide at half its height in the cold, and 0.27 eV at 300 K. The two states' parabolas cross 0.02 eV up, which is the classical barrier to capture without light. Any error in HSE06's gap passes into these energies. Stiff modes rule the phonons' mean energy, so the Huang–Rhys factor is a lower bound. This isn't the light of a transition within Nb's own d or f shells, which wasn't calculated. By these energies so much of what the capture frees goes to phonons that it would hardly give light, so its peak and width are only for information. This hybrid's light, as it's calculated here, wasn't checked against measurement.", "Where Nb has a partly filled d or f shell, its levels are less sure, since its starting structures and spins come from semilocal functionals, and a hybrid too can misplace such a shell.", "The charge +2 is stable by only 0.09 eV, which is within this method's error, so it may not be stable at all."], "on DD-RSH-CAM": ["Our DFT code then relaxed the perfect cell and four of the defect's structures in DD-RSH-CAM, on the same lattice but without dispersion forces. The perfect cell's atoms hardly moved. The valence-band top is the perfect cell's highest level, moved by DD-RSH-CAM's step from its k-point to the true top, and the gap of 0.5 eV is DD-RSH-CAM's by our DFT code. DD-RSH-CAM's share of exact exchange falls from 100% at short range to 6% at long range, which is the inverse of the crystal's electronic permittivity, and is half way between at 0.4 Å.", "A carrier that is widely spread in r²SCAN isn't shown to be localised in the hybrid. Such an electron's level is less sure, and for interstitial 3d metals in Si has come out too shallow.", "At each structure's end our DFT code searched for a lower electronic state, with the net spin free. The atoms were held in that search, so it can miss a state that is lower only once they have moved. At a charge of +1 the state that counts is that search's, with two unpaired electrons, and lies 0.74 eV below the state with no net spin from which the search began, which is part of its gain on relaxing.", "With r²SCAN+rVV10, VASP also relaxed the states that are stable or nearly so in a larger supercell, of 128 atoms whose images lie 17.4 Å apart, and corrected them likewise. That changed their energies by +0.07 eV at +3 and +0.08 eV at +2. In that cell they and the perfect crystal were last relaxed with four k-points in place of one, which by itself changed their energies by up to 0.05 eV, except that a state with a trapped or a widely spread carrier kept one, and takes that change from a state without it. DD-RSH-CAM wasn't run in that cell, and its energies at those charges are given the same changes. Any other charge takes the change of the nearest one that was repeated without a trapped carrier. Where its own electron is spread and not trapped, that state takes the change of the one without it.", "As the Fermi level rises through the gap, the defect's charge goes from +3 to +2, then +1, then 0. (+3/+2) lies 0.27 eV above the valence-band top and 0.27 eV below the conduction-band bottom. (+2/+1) lies 0.40 eV above the valence-band top and 0.14 eV below the conduction-band bottom. (+1/0) isn't settled: at a charge of 0, a further electron may well be held like the one before it, but this method can't show by how much. It isn't known whether the defect can turn negative.", "Counting from the valence-band top, the study from r²SCAN+rVV10's energies, in HSE06's gap of 0.7 eV, has (+3/+2) at 0.50 eV; (+2/+1) not settled; (+1/0) not settled. That puts (+3/+2) 0.22 eV below HSE06's conduction-band bottom. Not all of that study's levels are settled.", "At a charge of +3, it has 6 Se at 2.59 to 2.65 Å, where Pb had 6 Se at 3.07 Å. At a charge of +2, with one unpaired electron and 77% of the atoms' spin on one Nb, it has 6 Se at 2.59 to 2.73 Å, where Pb had 6 Se at 3.07 Å. At a charge of +1, with two unpaired electrons and 83% of the atoms' spin on one Nb, it has 6 Se at 2.69 to 2.79 Å, where Pb had 6 Se at 3.07 Å.", "The defect's own relaxation in DD-RSH-CAM gained 0.04 eV at +3, 0.02 eV at +2 and 0.76 eV at +1.", "At a charge of +3 the defect can capture an electron from the conduction-band bottom, which frees 0.27 eV. The atoms then move, by 2.6 amu^½ Å in mass-weighted distance, and give 0.19 eV to phonons, so the emission peaks at 0.07 eV. Of that relaxation, 0.08 eV is the correction for the cell's size, mostly for the ions' polarisation beyond it. The motion and its forces are only those within the cell. By the forces that set off that motion, the phonons' mean energy is 19 meV, and so the Huang–Rhys factor is 10. That makes the band 0.14 eV wide at half its height in the cold, and 0.24 eV at 300 K. The two states' parabolas cross 0.01 eV up, which is the classical barrier to capture without light. Any error in DD-RSH-CAM's gap passes into these energies. Stiff modes rule the phonons' mean energy, so the Huang–Rhys factor is a lower bound. This isn't the light of a transition within Nb's own d or f shells, which wasn't calculated. By these energies so much of what the capture frees goes to phonons that it would hardly give light, so its peak and width are only for information. This hybrid's light, as it's calculated here, wasn't checked against measurement.", "Where Nb has a partly filled d or f shell, its levels are less sure, since its starting structures and spins come from semilocal functionals, and a hybrid too can misplace such a shell. That near the valence-band top, and at so high a charge, (+3/+2) may not lie in the gap at all, given the error of the correction for the cell's size.", "The charge +2 is stable by only 0.07 eV, which is within this method's error, so it may not be stable at all."]}, "run_times": ["HSE06 single point, with a search for lower states, in our DFT code, 2 runs (54 atoms): 208 to 1,655 s each on 8 vCPUs (AMD EPYC).", "HSE06 relaxation, with a search for lower states, in our DFT code, 5 runs (54 atoms): 107 to 5,327 s each on 8 vCPUs (AMD EPYC, Intel Xeon).", "HSE06 band edges of the host in our DFT code (2 atoms): 6 s on 16 vCPUs (AMD EPYC).", "DD-RSH-CAM single point, with a search for lower states, in our DFT code, 2 runs (54 atoms): 393 to 2,915 s each on 8 vCPUs (AMD EPYC, Intel Xeon).", "DD-RSH-CAM relaxation, with a search for lower states, in our DFT code, 5 runs (54 atoms): 129 to 3,422 s each on 8 vCPUs (AMD EPYC, Intel Xeon).", "DD-RSH-CAM band edges of the host in our DFT code (2 atoms): 6 s on 16 vCPUs (AMD EPYC).", "HSE06 single point of a reference in our DFT code, 2 runs (1 atoms): 15 to 20 s each on 8 vCPUs (AMD EPYC).", "r²SCAN+rVV10 single point, with a search for lower states, in our DFT code, 3 runs (54 atoms): 60 to 494 s each on 8 vCPUs (AMD EPYC, Intel Xeon).", "r²SCAN+rVV10 single point of a reference in our DFT code, 2 runs (1 atoms): 3 to 4 s each on 8 vCPUs (AMD EPYC).", "G₀W₀ of the host in our DFT code (2 atoms): 42 s on 16 vCPUs (Intel Xeon).", "G₀W₀ of a doped supercell in our DFT code (54 atoms): 105 s on 16 vCPUs (Intel Xeon)."]}